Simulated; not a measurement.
{"formula": "Rb5KBr6", "space_group": "C2/m", "property": "relaxed structure and formation energy", "method": {"name": "r²SCAN+rVV10", "program": "dft"}, "notes": ["A learned potential took the relaxation's first steps, and DFT finished it. No distortion of lower symmetry was looked for, except any that an order of spins or orbitals brings, so the crystal may be unstable against one.", "The hull is built from a list of measured and predicted phases of these elements, in the same method. Most of those were relaxed by a learned potential and then loosely by DFT, which in a few left the potential's cell as it was.", "A label such as Rb1 counts that element's sites, in the structure's order.", "The formation energy is relative to bcc Rb, bcc K and solid Br₂.", "Our list of phases has no other structure of this formula, so none was compared.", "The gap of a halide in r²SCAN+rVV10 is typically 25 to 35% too narrow, by our tests."], "structure": {"cell": {"a": 8.326, "b": 14.419, "c": 8.324, "beta": 109.49}, "sites": [["Rb", "2a", 0, 0, 0], ["Rb", "4g", 0, 0.3314, 0], ["Rb", "4h", 0, 0.1662, 0.5], ["K", "2d", 0, 0.5, 0.5], ["Br", "4i", 0.2566, 0, 0.7465], ["Br", "8j", 0.2445, 0.3371, 0.7452]], "relaxed_in": "r²SCAN+rVV10", "before_relaxation": {"source": "a calculated one from the Alexandria database", "space_group": "C2/m", "cell": {"a": 8.517, "b": 14.758, "c": 8.519, "beta": 109.48}, "sites": [["Rb", "2a", 0, 0, 0], ["Rb", "4g", 0, 0.332, 0], ["Rb", "4h", 0, 0.1666, 0.5], ["K", "2d", 0, 0.5, 0.5], ["Br", "4i", 0.2554, 0, 0.7462], ["Br", "8j", 0.2449, 0.3368, 0.746]]}}, "values": {"formation_energy_eV_per_atom": -1.979, "energy_above_hull_meV_per_atom": 5, "cohesive_energy_eV_per_atom": 3.14, "band_gap_eV": 4.88, "gap_is_direct": true, "least_direct_gap_eV": 4.88, "density_g_per_cm3": 3.33, "volume_Å3_per_atom": 39.25, "magnetic_order": "none", "dimensions_of_bonding": 3, "is_polar": false, "nearest_neighbours_Å": {"K–Br": 3.33, "Rb–Br": 3.4}, "neighbours": {"Rb1": "6 Br (4 at 3.40 and 2 at 3.47 Å) [RbBr₆ octahedron]", "Rb2": "6 Br (2 at 3.40, 2 at 3.41 and 2 at 3.45 Å) [RbBr₆ octahedron]", "Rb3": "6 Br (4 at 3.40 and 2 at 3.41 Å) [RbBr₆ octahedron]", "K": "6 Br at 3.33 Å [KBr₆ octahedron]", "Br1": "1 K at 3.33 Å and 5 Rb (2 at 3.40, 2 at 3.41 and 1 at 3.47 Å)", "Br2": "1 K at 3.33 Å and 5 Rb (3 at 3.40, 1 at 3.41 and 1 at 3.45 Å)"}, "lowest_mixture_of_other_formulas": [{"formula": "RbBr", "space_group": "Pm-3m", "share_of_atoms": 0.833, "formation_energy_eV_per_atom": -1.985, "structure_is_from": "the Materials Project"}, {"formula": "KBr", "space_group": "Fm-3m", "share_of_atoms": 0.167, "formation_energy_eV_per_atom": -1.979, "structure_is_from": "the Materials Project"}], "energy_above_that_mixture_meV_per_atom": 5}, "notes_on_the_results": {"notes": ["The RbBr in the mixture lies 3 meV per atom below its usual form, which is in space group Fm-3m (COD 9009737).", "The relaxed crystal is itself among the listed phases, one from Alexandria.", "No moments survive from a start with parallel spins.", "The band gap is direct, at Γ."], "on_the_method": {"known_error": "On compounds with a large volume per atom in our tests, it missed measured formation enthalpies by 0.06 eV per atom and volumes by 1.7% on average. Its competing phases and elements may have used any of our builds. Put on one zero, their energies agreed within 0.13 meV per atom in nine of ten, but about one magnetic run in fifty ended in another state."}}, "run_times": {"relaxation_and_ground_state": ["The learned potential PET-MAD, first guess at the structure, which DFT may not use (12 atoms): 11 s on 4 vCPUs (Intel Xeon).", "r²SCAN+rVV10 single point (12 atoms, 3×3×3 k-mesh, spin-polarised): 13 s on 4 vCPUs (AMD EPYC).", "r²SCAN+rVV10 relaxation, 2 runs (12 atoms): 6 s (3×3×3 k-mesh, 5 steps) and 10 s (100 k-points, 2 steps) on 16 vCPUs (AMD EPYC).", "r²SCAN+rVV10 single point with band energies (12 atoms, 3×3×3 k-mesh, bands at 75 k-points): 9 s on 16 vCPUs (AMD EPYC).", "r²SCAN+rVV10 single point with band energies (12 atoms, 3×3×3 k-mesh, bands at 5 k-points): 19 s on 4 vCPUs (AMD EPYC).", "Together these used 9.5 vCPU-minutes."]}}